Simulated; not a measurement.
{"material": "amorphous SiO₂/largely crystalline HfO₂ with an oxide layer of 75% V and 25% La", "family": "dipole layers between amorphous silica and largely crystalline hafnia", "design": {"dopant": "La", "codopant": "V", "share": 75}, "added_cations_1e14_per_cm2": {"La": 1.81, "V": 5.44}, "method": "Learned potentials made this structure. NEP89 quenched the two films, and PET-MAD relaxed them, and then, with every mass set to 25 u, melted the middle of the stack at 5000 K, held it at 3200 K for 4.5 ps, cooled it to 1400 K in 9 ps and then to 100 K, and relaxed it. r²SCAN at 500 eV (PAW, Γ point, dipole correction) then relaxed it for up to 12 steps, towards 0.12 eV/Å. Atoms tagged 0 stayed where the potentials put them, and those tagged 2 moved as one body. The undoped stacks' and crystalline oxides' values were calculated beforehand in the DFT code, with the same PAW files. A threshold shift is the vacuum step of a blank, which is the same stack with a layer of HfO₂, less this stack's.", "check_against_measurements": "This method missed its check: for six elements, differences between mean shifts were 0.32 V off, where 0.25 was allowed and predicting no change gives 0.44. That supports a large change's direction, and not its size. The other quantities are unchecked. No measured shift was compared for V.", "limits": "There is no silicon channel, gate metal or fixed charge, and the layer was put at the interface by hand. The potentials have no explicit long-range electrostatics. PET-MAD's energies favour large dipoles more than r²SCAN's do, so it probably exaggerates differences between layers. The slab's free faces can set its gap. The melt's height is fixed by an assumed volume for each oxide, which the added thickness mostly repeats.", "note": "This is one small glass. Its step scatters from glass to glass by 0.6 to 1.2 V, depending on the layer, so only the mean of many is a prediction. A state's shares are as the DFT code divides it among the atoms, and another division would give other shares.", "zero_of_the_shifts": "The blank only adds HfO₂ to HfO₂, which should shift nothing, yet its vacuum step lies 0.26 ± 0.05 V from that of the stack with no layer, for an unknown cause. So the zero of these shifts is unsure by about that much, and those from the blank were mostly more negative than the measured ones.", "threshold_shift_of_all_cells_V": {"mean": -0.343, "standard_error": 0.073, "cells": 127, "mean_from_the_stack_with_no_layer": -0.077}, "r2SCAN": {"vacuum_step_hafnia_less_silica_eV": 0.067, "slab_gap_eV": 1.184, "highest_filled_state_shares": {"O": 0.96, "Si": 0.0, "Hf": 0.04, "V": 0.0, "La": 0.0}, "lowest_empty_state_shares": {"O": 0.27, "Si": 0.0, "Hf": 0.0, "V": 0.71, "La": 0.01}, "threshold_shift_V": -0.983, "largest_force_left_eV_per_angstrom": 0.114, "dopants": {"La": {"effective_coordination_number": 5.86, "oxygen_bond_angstrom": 2.428, "share_of_its_oxygens_on_Si": 0.2, "share_of_its_oxygens_on_Hf": 0.4}, "V": {"effective_coordination_number": 3.78, "oxygen_bond_angstrom": 1.712, "share_of_its_oxygens_on_Si": 0.09, "share_of_its_oxygens_on_Hf": 0.55}}, "Si_O_Si_bridges": 46, "oxygens_on_one_Si": 4, "O_O_bonds": 0}, "structure_from_the_learned_potentials": {"cell_angstrom": [10.5, 10.5, 31.0], "elements": "O O O O O O O O O O Si O O Si O Si O Si Si Si O O Si O Si Si O O O O O O O O O Si Si Si Si O O O O Si Si Si Si O O O O O O Si O Si Si Si O Si Si O O O Si O O O O O O O O O Hf O O Hf O O O O Hf Hf O Hf Hf O O O O O O O Hf Hf Hf O O O Hf O O O O Hf O O O O O Hf Hf O O O O Hf O O O Hf Hf O O Hf Hf O O O Hf O Hf O O Hf Hf O Hf O Hf O O O O O V O O O O O O O V O O O O V O V La O O V O V La O", "tags": "11111101011001100110110011000111111010000000110010101101010001010100000021221212222211112112111112211221111222121222221121212211222221111121221111111111111111111111111111", "positions_angstrom": [[1.889, 5.357, 12.242], [7.391, 1.495, 17.52], [9.524, 9.835, 11.234], [1.388, 0.406, 10.32], [9.844, 5.208, 11.613], [10.18, 4.612, 16.492], [4.453, 9.65, 7.244], [0.45, 0.564, 13.922], [8.537, 1.467, 6.796], [8.487, 7.293, 10.904], [3.498, 5.482, 12.219], [7.376, 3.233, 5.483], [0.946, 4.693, 7.485], [3.663, 2.562, 12.774], [5.809, 0.133, 11.081], [6.876, 3.673, 9.406], [5.668, 2.308, 7.008], [5.494, 0.163, 12.666], [1.671, 1.97, 10.665], [7.638, 4.477, 6.524], [7.526, 4.746, 10.447], [6.973, 2.128, 9.902], [7.037, 1.801, 6.268], [3.736, 7.984, 9.303], [0.864, 1.996, 13.417], [10.429, 10.282, 9.972], [4.227, 7.091, 6.897], [0.634, 2.072, 7.076], [2.06, 8.692, 7.378], [10.061, 7.421, 16.455], [4.143, 4.11, 12.783], [3.939, 5.736, 10.687], [6.844, 10.352, 13.515], [0.614, 2.329, 11.847], [0.335, 7.597, 12.02], [10.15, 5.696, 7.508], [9.376, 8.327, 11.811], [1.544, 3.213, 7.814], [5.978, 0.838, 9.655], [6.539, 0.26, 5.891], [0.088, 8.867, 9.21], [5.784, 6.479, 8.873], [7.687, 3.846, 8.022], [4.573, 2.698, 8.134], [5.038, 7.903, 12.813], [4.766, 6.966, 10.03], [0.469, 8.68, 7.628], [9.09, 5.178, 6.383], [5.527, 7.674, 11.272], [5.279, 3.87, 9.048], [4.458, 9.423, 12.936], [10.352, 9.984, 6.852], [3.15, 2.169, 11.288], [7.427, 8.946, 14.126], [9.738, 0.863, 8.983], [0.455, 6.033, 12.451], [5.798, 6.813, 7.266], [8.816, 5.749, 10.457], [4.536, 1.378, 9.09], [9.944, 0.983, 7.382], [3.575, 8.362, 7.714], [8.773, 8.517, 13.295], [6.461, 5.6, 6.437], [2.41, 2.377, 13.791], [6.073, 9.755, 7.107], [4.888, 1.583, 13.149], [9.519, 5.755, 9.002], [6.605, 8.215, 6.956], [3.15, 3.108, 7.473], [6.627, 10.364, 8.523], [1.504, 2.949, 9.402], [10.481, 7.232, 7.111], [4.611, 1.336, 23.7], [8.336, 8.276, 19.839], [1.109, 8.057, 25.09], [1.106, 9.311, 23.506], [2.946, 8.206, 21.687], [6.358, 5.472, 23.989], [4.094, 0.911, 19.711], [1.111, 6.585, 23.702], [6.357, 4.098, 25.459], [8.105, 9.313, 23.507], [9.858, 5.474, 23.989], [4.611, 2.805, 25.091], [4.684, 3.499, 18.741], [10.055, 4.252, 20.188], [1.073, 1.605, 21.481], [9.931, 5.625, 21.841], [8.108, 6.588, 23.699], [7.033, 4.278, 17.784], [1.586, 3.207, 20.384], [1.112, 4.059, 23.509], [3.432, 9.134, 18.992], [6.299, 0.458, 21.85], [2.189, 7.74, 18.022], [1.276, 7.152, 21.304], [2.622, 0.38, 18.501], [2.86, 1.658, 25.517], [2.858, 4.098, 25.468], [4.075, 7.596, 17.17], [7.999, 1.672, 21.523], [9.854, 1.659, 25.517], [2.861, 6.909, 25.517], [7.12, 3.158, 20.694], [9.452, 2.88, 18.767], [6.437, 4.722, 19.766], [1.01, 0.558, 19.726], [6.358, 9.349, 25.465], [8.109, 1.341, 23.691], [4.609, 6.587, 23.698], [2.759, 0.533, 21.935], [9.856, 0.223, 23.99], [2.879, 4.662, 19.83], [6.357, 6.906, 25.516], [9.859, 6.909, 25.515], [4.615, 9.312, 23.504], [4.606, 4.06, 23.508], [2.858, 0.223, 23.989], [0.992, 5.644, 19.706], [2.66, 5.63, 21.832], [1.108, 1.336, 23.706], [4.446, 6.834, 21.424], [4.61, 8.057, 25.089], [9.911, 0.327, 21.847], [2.859, 9.35, 25.458], [8.109, 2.807, 25.086], [4.49, 10.181, 21.172], [8.381, 0.64, 19.869], [8.109, 4.065, 23.503], [6.363, 1.656, 25.514], [8.108, 8.057, 25.09], [9.857, 4.1, 25.461], [6.361, 0.22, 23.989], [0.883, 8.269, 19.523], [6.037, 6.604, 18.77], [9.885, 9.573, 20.126], [8.389, 6.927, 21.356], [9.795, 2.789, 21.547], [1.109, 2.808, 25.094], [5.314, 8.436, 20.524], [2.86, 5.47, 23.994], [9.854, 9.35, 25.462], [6.509, 6.165, 21.738], [1.879, 6.398, 16.318], [6.296, 7.812, 13.823], [6.1, 9.087, 17.932], [3.841, 3.35, 17.303], [1.736, 9.515, 17.113], [6.972, 5.983, 15.83], [10.408, 3.141, 14.168], [0.174, 6.025, 14.067], [7.886, 3.422, 15.278], [7.961, 9.086, 15.619], [9.501, 10.101, 17.96], [4.993, 8.04, 18.544], [4.683, 4.893, 20.708], [9.838, 1.741, 16.397], [3.326, 6.679, 19.495], [8.409, 5.533, 19.815], [8.787, 1.312, 18.235], [2.552, 4.329, 17.72], [6.657, 4.429, 16.185], [10.323, 9.86, 15.714], [10.036, 8.155, 21.671], [3.949, 6.747, 13.14], [9.553, 3.2, 15.64], [3.188, 1.772, 17.113], [0.352, 6.103, 15.794], [7.912, 7.677, 17.621], [4.936, 3.971, 16.015]]}, "structure_after_r2SCAN": {"cell_angstrom": [10.5, 10.5, 31.0], "elements": "O O O O O O O O O O Si O O Si O Si O Si Si Si O O Si O Si Si O O O O O O O O O Si Si Si Si O O O O Si Si Si Si O O O O O O Si O Si Si Si O Si Si O O O Si O O O O O O O O O Hf O O Hf O O O O Hf Hf O Hf Hf O O O O O O O Hf Hf Hf O O O Hf O O O O Hf O O O O O Hf Hf O O O O Hf O O O Hf Hf O O Hf Hf O O O Hf O Hf O O Hf Hf O Hf O Hf O O O O O V O O O O O O O V O O O O V O V La O O V O V La O", "tags": "11111101011001100110110011000111111010000000110010101101010001010100000021221212222211112112111112211221111222121222221121212211222221111121221111111111111111111111111111", "positions_angstrom": [[1.827, 5.376, 12.272], [7.128, 1.366, 17.517], [9.517, 9.833, 11.233], [1.384, 0.404, 10.308], [9.812, 5.208, 11.612], [9.975, 4.473, 16.524], [4.453, 9.65, 7.244], [0.412, 0.498, 13.985], [8.537, 1.467, 6.796], [8.471, 7.304, 10.895], [3.434, 5.481, 12.232], [7.376, 3.233, 5.483], [0.946, 4.693, 7.485], [3.569, 2.566, 12.818], [5.794, 0.161, 11.092], [6.876, 3.673, 9.406], [5.668, 2.308, 7.008], [5.422, 0.169, 12.67], [1.626, 1.972, 10.681], [7.638, 4.477, 6.524], [7.512, 4.757, 10.437], [6.978, 2.126, 9.888], [7.037, 1.801, 6.268], [3.736, 7.984, 9.303], [0.756, 1.94, 13.449], [10.424, 10.278, 9.976], [4.227, 7.091, 6.897], [0.634, 2.072, 7.076], [2.06, 8.692, 7.378], [9.793, 7.27, 16.513], [4.065, 4.11, 12.816], [3.903, 5.726, 10.696], [6.754, 10.35, 13.535], [0.543, 2.265, 11.859], [0.284, 7.597, 12.081], [10.15, 5.696, 7.508], [9.34, 8.335, 11.831], [1.544, 3.213, 7.814], [5.978, 0.838, 9.655], [6.539, 0.26, 5.891], [0.088, 8.867, 9.21], [5.784, 6.479, 8.873], [7.687, 3.846, 8.022], [4.573, 2.698, 8.134], [4.982, 7.898, 12.796], [4.746, 6.945, 10.032], [0.469, 8.68, 7.628], [9.09, 5.178, 6.383], [5.505, 7.655, 11.269], [5.279, 3.87, 9.048], [4.394, 9.414, 12.889], [10.352, 9.984, 6.852], [3.091, 2.181, 11.317], [7.338, 8.94, 14.125], [9.738, 0.863, 8.983], [0.384, 6.026, 12.504], [5.798, 6.813, 7.266], [8.804, 5.759, 10.455], [4.536, 1.378, 9.09], [9.944, 0.983, 7.382], [3.575, 8.362, 7.714], [8.694, 8.546, 13.293], [6.461, 5.6, 6.437], [2.294, 2.4, 13.81], [6.073, 9.755, 7.107], [4.788, 1.568, 13.176], [9.519, 5.755, 9.002], [6.605, 8.215, 6.956], [3.15, 3.108, 7.473], [6.627, 10.364, 8.523], [1.504, 2.949, 9.402], [10.481, 7.232, 7.111], [4.241, 1.122, 23.774], [7.996, 8.135, 19.898], [0.738, 7.843, 25.164], [0.736, 9.097, 23.581], [2.587, 8.034, 21.779], [5.987, 5.258, 24.064], [3.769, 0.796, 19.817], [0.741, 6.371, 23.776], [5.987, 3.884, 25.534], [7.735, 9.099, 23.581], [9.488, 5.26, 24.064], [4.24, 2.591, 25.166], [4.384, 3.328, 18.801], [9.709, 4.102, 20.266], [0.708, 1.452, 21.586], [9.566, 5.459, 21.918], [7.738, 6.374, 23.774], [6.736, 4.097, 17.872], [1.252, 3.051, 20.487], [0.741, 3.846, 23.584], [3.103, 9.003, 19.141], [5.938, 0.278, 21.918], [1.882, 7.604, 18.168], [0.909, 6.996, 21.435], [2.303, 0.259, 18.623], [2.49, 1.444, 25.592], [2.488, 3.885, 25.542], [3.754, 7.492, 17.283], [7.63, 1.501, 21.602], [9.483, 1.445, 25.591], [2.49, 6.695, 25.592], [6.77, 3.001, 20.763], [9.168, 2.735, 18.8], [6.097, 4.571, 19.854], [0.664, 0.421, 19.815], [5.988, 9.135, 25.539], [7.739, 1.127, 23.766], [4.238, 6.374, 23.772], [2.389, 0.351, 22.009], [9.486, 0.009, 24.065], [2.518, 4.507, 19.917], [5.987, 6.693, 25.591], [9.488, 6.695, 25.59], [4.244, 9.098, 23.579], [4.235, 3.846, 23.583], [2.488, 0.009, 24.064], [0.644, 5.497, 19.79], [2.297, 5.457, 21.907], [0.737, 1.122, 23.781], [4.087, 6.665, 21.522], [4.24, 7.843, 25.164], [9.545, 0.16, 21.926], [2.488, 9.136, 25.533], [7.738, 2.593, 25.16], [4.119, 10.013, 21.25], [8.052, 0.516, 19.919], [7.738, 3.851, 23.578], [5.993, 1.442, 25.589], [7.737, 7.844, 25.165], [9.487, 3.887, 25.535], [5.99, 0.006, 24.063], [0.55, 8.123, 19.637], [5.733, 6.481, 18.815], [9.546, 9.425, 20.208], [8.029, 6.769, 21.425], [9.428, 2.621, 21.589], [0.738, 2.595, 25.168], [4.982, 8.258, 20.621], [2.489, 5.257, 24.069], [9.483, 9.136, 25.536], [6.161, 5.987, 21.791], [1.633, 6.29, 16.393], [6.227, 7.796, 13.814], [5.766, 8.987, 18.025], [3.533, 3.216, 17.378], [1.455, 9.382, 17.223], [6.668, 5.865, 15.983], [10.218, 3.032, 14.177], [0.022, 5.971, 14.094], [7.668, 3.346, 15.33], [7.824, 9.032, 15.633], [9.216, 9.971, 18.009], [4.688, 7.907, 18.652], [4.332, 4.745, 20.77], [9.598, 1.648, 16.424], [2.995, 6.532, 19.586], [8.068, 5.38, 19.886], [8.496, 1.174, 18.292], [2.249, 4.215, 17.809], [6.387, 4.287, 16.279], [10.168, 9.775, 15.781], [9.659, 8.001, 21.75], [3.889, 6.756, 13.128], [9.332, 3.092, 15.644], [2.858, 1.644, 17.221], [0.127, 5.988, 15.844], [7.599, 7.63, 17.666], [4.685, 3.777, 16.098]]}, "run_times": ["melt and quench of 2 cells with the learned potential PET-MAD, 64 runs (170 atoms): 3,049 to 9,246 s each on 4 vCPUs (AMD EPYC).", "r²SCAN relaxation, 128 runs (170 atoms): 120 to 1,245 s each on 16 vCPUs (AMD EPYC, Intel Xeon).", "HSE06 single point, 4 runs (170 atoms): 857 to 1,393 s each on 16 vCPUs (AMD EPYC, Intel Xeon)."]}